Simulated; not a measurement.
{"formula": "AgZn2GaSe4", "space_group": "I-42m", "property": "Seebeck coefficient against doping and temperature", "of": {"carriers": "holes"}, "method": {"name": "Boltzmann equation at a constant relaxation time, on HSE06's bands with spin–orbit coupling, as our own script fitted them to its levels and r²SCAN's", "program": "The DFT code and BoltzTraP2 26.3.1"}, "notes": ["BoltzTraP2 interpolated the bands from 124 k-points that symmetry leaves distinct, and misses further points near the edges by about 1 meV.", "Each mass is that of one parabolic band with as many holes and the same conductivity or Seebeck coefficient.", "The values without an axis are for grains of all orientations side by side.", "While one sign of carrier conducts, the coefficient depends on how the relaxation time changes with energy, and not on its length. The second set of values has scattering in proportion to the density of states, which in doped crystals missed measurements by more, nearly always falling short, and sometimes had the wrong sign.", "Doping only moves the Fermi level in the static crystal's bands, which is crude at 10²¹ per cm³. Phonon drag and polarons are left out, and whether the crystal can be so doped or so heated isn't calculated.", "The remaining notes are on the crystal's structure and ground state.", "r²SCAN puts Cu's and Ag's filled d levels too high, so such a compound's gap is typically 0.6 to 1.1 eV too narrow, and can close."], "caution": "Some of these results are doubtful; see the notes after them.", "values": {"net_doping_per_cm3": [1e+18, 1e+19, 1e+20, 1e+21], "seebeck_coefficient_microvolt_per_K": {"300 K": [501, 309, 144, 54], "600 K": [622, 425, 239, 104], "900 K": [695, 497, 305, 143]}, "seebeck_coefficient_with_scattering_by_density_of_states_microvolt_per_K": {"300 K": [401, 215, 81, 12], "600 K": [525, 330, 152, 32], "900 K": [596, 399, 209, 60]}, "seebeck_coefficient_by_axis_microvolt_per_K": {"a": {"300 K": [508, 314, 144, 54], "600 K": [623, 426, 239, 104], "900 K": [695, 498, 305, 144]}, "c": {"300 K": [488, 298, 144, 53], "600 K": [620, 424, 239, 103], "900 K": [694, 497, 304, 142]}}, "conductivity_over_relaxation_time_1e18_per_ohm_m_s": {"300 K": [0.037, 0.37, 3.5, 27], "600 K": [0.033, 0.33, 3.2, 26], "900 K": [0.028, 0.28, 2.8, 23]}, "conductivity_over_relaxation_time_by_axis_1e18_per_ohm_m_s": {"a": {"300 K": [0.036, 0.36, 3.5, 27], "600 K": [0.032, 0.32, 3.1, 26], "900 K": [0.028, 0.28, 2.7, 23]}, "c": {"300 K": [0.04, 0.39, 3.5, 28], "600 K": [0.033, 0.33, 3.2, 26], "900 K": [0.029, 0.29, 2.8, 24]}}, "fermi_level_below_the_valence_band_top_eV": {"300 K": [-0.08, -0.01, 0.07, 0.25], "600 K": [-0.23, -0.11, 0.03, 0.23], "900 K": [-0.41, -0.23, -0.04, 0.19]}, "conductivity_mass_in_electron_masses": {"300 K": [0.75, 0.76, 0.81, 1.0], "600 K": [0.86, 0.86, 0.89, 1.1], "900 K": [1.0, 1.0, 1.0, 1.2]}, "seebeck_mass_in_electron_masses": {"300 K": [1.1, 1.1, 1.2, 1.8], "600 K": [1.4, 1.4, 1.4, 1.9], "900 K": [1.6, 1.6, 1.6, 1.9]}, "highest_power_factor_over_relaxation_time_1e10_W_per_m_K2_s": {"300 K": 8.0, "600 K": 28, "900 K": 48}, "doping_at_that_power_factor_per_cm3": {"300 K": 1e+21, "600 K": 1e+21, "900 K": 1e+21}, "seebeck_coefficient_at_that_power_factor_microvolt_per_K": {"300 K": 54, "600 K": 104, "900 K": 143}, "with_a_coefficient_of_at_least_100_microvolt_per_K": {"highest_power_factor_over_relaxation_time_1e10_W_per_m_K2_s": {"300 K": 7.6}, "doping_at_that_power_factor_per_cm3": {"300 K": 2e+20}, "seebeck_coefficient_at_that_power_factor_microvolt_per_K": {"300 K": 101}}, "gap_of_these_bands_eV": 1.76}, "structure": {"cell": {"a": 5.823, "c": 11.212}, "sites": [["Ag", "2a", 0, 0, 0], ["Zn", "4d", 0, 0.5, 0.25], ["Ga", "2b", 0, 0, 0.5], ["Se", "8i", 0.2346, 0.2346, 0.3707]], "relaxed_in": "r²SCAN", "starting_structure": "a calculated one from the Materials Project"}, "ground_state": {"method": "r²SCAN", "program": "dft", "energy_above_hull_meV_per_atom": 9, "magnetic_order": "none"}, "notes_on_the_results": {"notes": ["The bands are r²SCAN's, corrected by a fit to HSE06's own levels at 39 k-points. Near the edges the fit misses a point that is left out of it by about 2 meV, on average.", "The bands have a gap of 1.76 eV, against a gap of 1.20 eV in r²SCAN with spin–orbit coupling.", "Within 0.3 eV of their top, the valence bands have maxima at Γ (one valley) and at Γ (one valley, 0.04 eV lower).", "The highest power factor is sought among the dopings of 10¹⁷ to 10²¹ per cm³ that give the coefficient the carriers' own sign, and leave the Fermi level within 0.5 eV of the gap. At 300, 600 and 900 K it is still rising at one of those limits. At 300 K its coefficient is under 100 μV/K in size, so the carriers' own conduction of heat would leave a poor thermoelectric.", "The remaining notes are on the crystal's structure and ground state.", "Learned potentials relaxed some other structures of this formula and put them higher, and DFT didn't calculate them, so one may still be lower."], "on_the_method": {"known_error": "In our only tests with gaps over 1 eV in r²SCAN, on three oxides and TiCoSb, whose gaps reach 2.2 eV, it fell short of all 14 measured coefficients, typically by a third."}}, "run_times": {"this_property": ["r²SCAN+SOC single point with band energies, 4 runs (8 atoms, 75 k-points): from 12 s (bands at 16 k-points) to 26 s (bands at 58 k-points) on 16 vCPUs (AMD EPYC), summing to 78 s.", "r²SCAN+SOC single point with band energies, 3 runs (8 atoms, 75 k-points): from 28 s (bands at 4 k-points) to 31 s (bands at 3 k-points) on 4 vCPUs (AMD EPYC), summing to 88 s.", "Gaussian-process model of a hybrid's correction to the bands, 3 runs: 1 to 2 s each on 4 vCPUs (AMD EPYC), summing to 4 s.", "HSE06+SOC single point with band energies, 2 runs (8 atoms, 16 k-points, light settings): 2.6 min (bands at 15 k-points) and 3.2 min (bands at 19 k-points) on 16 vCPUs (AMD EPYC).", "BoltzTraP2, band interpolation and Boltzmann transport (8 atoms, 8 bands, 124 irreducible k-points): 7 s on 4 vCPUs (AMD EPYC).", "BoltzTraP2, band interpolation and search for valleys (8 atoms, 8 bands, 124 irreducible k-points): 9 s on 4 vCPUs (AMD EPYC).", "Together these used 2.0 vCPU-hours."]}}